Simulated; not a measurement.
{"formula": "C13H16N4O5", "space_group": "Cc", "property": "spin–orbit splittings at the band edges", "method": {"name": "r²SCAN with spin–orbit coupling", "program": "dft", "known_error": "In our tests on 11 semiconductors with no atom heavier than tellurium, r²SCAN's split-off energies were typically 5% under the measured ones (in Carrier and Wei, arXiv:cond-mat/0403409), while its gaps are usually too narrow, and its spin splittings have had only one test against measurement (Sakano et al., arXiv:1205.3005)."}, "notes": ["The bands, and so the gap, were made self-consistent with spin–orbit coupling, with no atom moved.", "Coordinates of k are in the reciprocal axes of the conventional cell.", "The remaining notes are on the crystal's structure and ground state.", "In a crystal of molecules, the gap in r²SCAN+rVV10 was typically 35 to 45% narrower than by G₀W₀ in our tests."], "structure": {"cell": {"a": 10.885, "b": 8.611, "c": 14.327, "beta": 108.21}, "sites": [["C", "4a", 0, 0.0198, 0], ["C", "4a", 0.037, 0.241, 0.2268], ["C", "4a", 0.0529, 0.3587, 0.2967], ["C", "4a", 0.1124, 0.1083, 0.2522], ["C", "4a", 0.1416, 0.3426, 0.3902], ["C", "4a", 0.2016, 0.0888, 0.345], ["C", "4a", 0.2042, 0.2636, 0.7186], ["C", "4a", 0.2156, 0.2073, 0.4142], ["C", "4a", 0.2547, 0.3086, 0.0889], ["C", "4a", 0.282, 0.4704, 0.2052], ["C", "4a", 0.3533, 0.3971, 0.8569], ["C", "4a", 0.3648, 0.348, 0.2431], ["C", "4a", 0.4436, 0.3422, 0.3425], ["H", "4a", 0.0007, 0.4323, 0.8226], ["H", "4a", 0.0285, 0.1373, 0.0244], ["H", "4a", 0.0428, 0.4843, 0.5572], ["H", "4a", 0.0851, 0.0545, 0.5135], ["H", "4a", 0.1012, 0.0174, 0.1979], ["H", "4a", 0.1373, 0.2362, 0.759], ["H", "4a", 0.1549, 0.4335, 0.4449], ["H", "4a", 0.1525, 0.2864, 0.6418], ["H", "4a", 0.2209, 0.254, 0.0176], ["H", "4a", 0.2595, -0.0158, 0.3638], ["H", "4a", 0.2712, 0.1671, 0.7246], ["H", "4a", 0.353, 0.1012, 0.5128], ["H", "4a", 0.3926, 0.1437, 0.1649], ["H", "4a", 0.4384, 0.1318, -0.008], ["H", "4a", 0.4362, 0.4739, 0.0385], ["H", "4a", 0.4663, 0.2452, 0.6549], ["O", "4a", 0.0188, 0.2635, 0.8836], ["O", "4a", 0.2993, 0.1965, 0.5062], ["O", "4a", 0.3523, 0.2825, 0.9077], ["O", "4a", 0.4524, 0.0501, 0.0412], ["O", "4a", 0.4788, 0.0124, 0.7702], ["N", "4a", 0.2128, 0.4458, 0.1099], ["N", "4a", 0.2772, 0.4026, 0.7604], ["N", "4a", 0.3454, 0.2459, 0.1657], ["N", "4a", 0.4291, 0.474, 0.3951]], "relaxed_in": "r²SCAN+rVV10", "starting_structure": "a measured one from the Crystallography Open Database"}, "values": {"r²SCAN_gap_without_the_coupling_eV": 3.15, "r²SCAN_gap_with_the_coupling_eV": 3.15, "valence_top_at": "Γ", "conduction_bottom_at": "near k = (0.5, 0.5, −0.17)", "valence_spin_splitting_meV": 0, "valence_spin_splitting_coefficient_α_eV_Å": "under 0.05", "conduction_spin_splitting_meV": 0, "conduction_spin_splitting_coefficient_α_eV_Å": "under 0.05"}, "ground_state": {"method": "r²SCAN+rVV10", "program": "dft", "energy_above_hull_meV_per_atom": 166, "magnetic_order": "none"}, "notes_on_the_results": {"notes": ["Without the coupling, neither edge is a threefold level that lies clear of the other bands, so no split-off energy is given.", "Spins at the valence edge: the band's two branches lie within 1 meV of each other. Near Γ they have no splitting that is linear in k, or one with a coefficient under 0.05 eV Å.", "Spins at the conduction edge: the band's two branches lie within 1 meV of each other. Near the zone-boundary point k = (0.5, 0.5, 0) they have no splitting that is linear in k, or one with a coefficient under 0.05 eV Å."]}, "run_times": {"this_property": ["r²SCAN single point, 2 runs (76 atoms): 8 s (16 k-points) and 40 s (72 k-points) on 16 vCPUs.", "r²SCAN single point with band energies, 2 runs (76 atoms, 16 k-points): 35 s (bands at 31 k-points) and 43 s (bands at 55 k-points) on 16 vCPUs (Intel Xeon).", "r²SCAN+SOC single point with band energies (76 atoms, 16 k-points, with a search for the band edges over many further k-points): 2.9 min on 16 vCPUs (Intel Xeon).", "Together these used 81 vCPU-minutes."]}}